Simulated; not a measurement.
{"formula": "Ti4Ir2O", "space_group": "Fd-3m", "property": "surface energy and work function", "of": {"face": "(1 1 1)", "terminations": ["Ti3O, with Ir at 1.00 Å beneath it as cut", "Ir, with 3 Ti at 0.29 Å beneath it as cut"]}, "method": {"name": "r²SCAN on a slab", "program": "dft", "known_error": "In our r²SCAN tests on four faces of Fe and Ni, work functions were 0.25 to 1.0 eV too low, and Fe's mean surface energy matched measurement; other magnets' are untested."}, "notes": ["The slab was started in the crystal's magnetic order, and no other was tried at the face.", "The surface stress is rough: in our test on one face of a metal, it went from 0.8 to 1.9 N/m with the mesh and the thickness.", "The cut breaks 25.7 Ti–Ir (2.57 to 3.02 Å), 25.7 Ti–Ti (3.03 to 3.11 Å), 10.3 Ir–Ir (2.99 Å) and 5.1 Ti–O (2.16 Å) bonds per nm², for the two new faces together.", "The slab's two sides differ, so its energy and stress are their means, and any pair of numbers is in the order of the terminations.", "The slab is bare and stoichiometric. A learned potential (PET-OMat) chose its cut and starting positions, from which r²SCAN relaxed it, with its middle held. A reconstruction may have been missed, and no other thickness was tried.", "The values leave out spin–orbit coupling."], "caution": "The crystal's structure or ground state is in some doubt; see the notes after the results.", "values": {"mean_surface_energy_J_per_m2": 2.3, "work_function_eV": [2.94, 3.99], "mean_tensile_surface_stress_averaged_over_directions_N_per_m": 2.5, "outer_atoms_move_out_from_slab_middle_A": [{"O": -0.4, "Ti": -0.09}, {"Ir": -0.17}]}, "structure": {"origin_choice": 2, "cell": {"a": 11.614}, "sites": [["Ti", "16c", 0, 0, 0], ["Ti", "48f", 0.442, 0.125, 0.125], ["Ir", "32e", 0.2161, 0.2161, 0.2161], ["O", "16d", 0.5, 0.5, 0.5]], "relaxed_in": "r²SCAN", "starting_structure": "a guess, made by putting other elements into another crystal's structure, and relaxing or resizing it with learned potentials", "slab": {"atoms": 56, "thickness_A": 13.4, "surface_cell": {"a": 8.21, "b": 8.21, "gamma": 120.0}}}, "ground_state": {"method": "r²SCAN", "program": "dft", "energy_above_hull_meV_per_atom": 0, "magnetic_order": "ferromagnetic", "kind_of_order_is_decided_in_this_method": false}, "notes_on_the_results": {"notes": ["Another cut of this face gives 2.25 J/m², as the mean of its two sides.", "The remaining notes are on the crystal's structure and ground state.", "The magnetic order is undecided, since the lowest states are too close to rank with confidence. DFT often gives a metal weak moments that the real one lacks, so this one's may not be real."]}, "run_times": {"this_property": ["The learned potential PET-OMat, first guess at the structure, which DFT may not use (28 atoms): 7 s on 4 vCPUs (Intel Xeon).", "The learned potential PET-OMat, screening and relaxations of candidate slabs, 3 runs (at most 96 atoms): from 42 s (1 face) to 1.8 min (4 faces) on 16 vCPUs, summing to 3.2 min.", "r²SCAN relaxation in a fixed cell, 5 runs (spin-polarised, cell with vacuum): from 2.7 min (56 atoms, 25 k-points, 6 steps) to 11 min (56 atoms, 25 k-points, 7 steps) on 16 vCPUs, summing to 36 min.", "r²SCAN single point, 11 runs (spin-polarised): from 1.7 min (56 atoms, 49 k-points, cell with vacuum) to 10 min (28 atoms, 560 k-points) on 16 vCPUs, summing to 51 min.", "Together these used 24 vCPU-hours.", "These runs were for 5 cuts of its faces together."]}}